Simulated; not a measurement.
{"formula": "Sc2Zr4In3", "space_group": "C2/m", "property": "magnetic moments under pressure", "method": {"name": "r²SCAN, from cells of slightly less and more volume with the shape and atoms relaxed, at 0 K", "program": "dft", "known_error": "In our tests of r²SCAN on three strongly magnetic metals, the net moment's fall with pressure was within 12% of the measured one in two of them, but three times too small in YFe₂, and in 29 crystals whose d ln m/d ln V was 1 or more, another meta-GGA found no magnetic order in half, and typically differed by a factor of two in the rest."}, "caution": "The crystal's structure or ground state is in some doubt; see the notes after the results.", "structure": {"cell": {"a": 10.636, "b": 4.541, "c": 9.506, "beta": 116.98}, "sites": [["Sc", "4i", 0.321, 0, 0.7639], ["Zr", "4i", 0.0071, 0, 0.3323], ["Zr", "4i", 0.3354, 0, 0.1083], ["In", "2a", 0, 0, 0], ["In", "4i", 0.3457, 0, 0.4404]], "relaxed_in": "r²SCAN", "starting_structure": "a calculated one from the Alexandria database"}, "values": {"log_moment_slope_with_log_volume": 2.25, "hydrostatic_bulk_modulus_GPa": 84.3}, "ground_state": {"method": "r²SCAN", "program": "dft", "energy_above_hull_meV_per_atom": 83, "magnetic_order": "antiferromagnetic"}, "notes_on_the_results": {"notes": ["With 2% less and more volume (steps of 0.02 in ln V), and the shape and atoms relaxed, in the same magnetic order, the pressure changes by +1.75 and −1.62 GPa, which is a bulk modulus of 84.3 GPa. Each 1% of volume changes a by 0.41%, b by 0.44% and c by 0.27%, and the angles too.", "The integral of the spin density's size, which is 0.32 μB per atom, changes by −4.55% when squeezed and by +4.47% when stretched, so d ln m/d ln V is 2.25.", "The remaining notes are on the crystal's structure and ground state.", "DFT often gives a metal weak moments that the real one lacks, so this one's may not be real."]}, "run_times": {"this_property": ["r²SCAN relaxation in a fixed cell, 9 runs (18 atoms, 288 k-points, spin-polarised): from 45 s (1 step) to 2.9 min (4 steps) on 16 vCPUs, summing to 14 min."]}}